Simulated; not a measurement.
{"formula": "SrMgAu2In", "space_group": "I-4m2", "property": "Bader charges", "method": {"name": "r²SCAN, with Bader's analysis of the density", "program": "our DFT code", "known_error": "In our tests on over 100 crystals, our DFT code's and VASP's mean charges of an element differed by 0.01 e in the median, and by about 0.3 e at most, in perchlorates, where our DFT code's match a calculation with all the electrons."}, "notes": ["A Bader charge is not an oxidation state: in a salt it's usually smaller, and in an alloy it also counts how the atoms share the space.", "Our own script averages the atoms' charges, and gives any maximum of the density on a bond between two like atoms of a non-metal or metalloid to those atoms.", "Electrons between the atoms, as in an electride, count as an atom's unless the density has a maximum there.", "The values leave out spin–orbit coupling."], "structure": {"cell": {"a": 4.411, "c": 12.412}, "sites": [["Sr", "2a", 0, 0, 0], ["Mg", "2c", 0, 0.5, 0.25], ["Au", "4e", 0, 0, 0.3884], ["In", "2d", 0, 0.5, 0.75]], "relaxed_in": "r²SCAN", "starting_structure": "a calculated one from the Alexandria database"}, "values": {"mean_charges_e": {"Sr": 1.44, "Mg": 1.5, "Au": -1.52, "In": 0.08}, "mean_basin_volumes_Å3": {"Sr": 20.1, "Mg": 7.4, "Au": 34.0, "In": 25.2}}, "ground_state": {"method": "r²SCAN", "program": "our DFT code", "energy_above_hull_meV_per_atom": 25, "magnetic_order": "none"}, "run_times": {"this_property": ["Our DFT code, r²SCAN single point with Bader charges (5 atoms, 800 k-points): 19 s on 4 vCPUs (AMD EPYC)."]}}